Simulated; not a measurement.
{"formula": "LaFeGeN", "space_group": "P4/nmm", "property": "band gap", "method": {"name": "HSE06, without phonons or spin–orbit coupling", "program": "dft", "known_error": "In our tests HSE06 left no gap in two magnets that are measured to have one of about 1 eV or more."}, "notes": ["The calculation keeps the crystal's symmetry, so it could miss a gap that needs orbitals or charges to order, or atoms to pair.", "The remaining notes are on the crystal's structure and ground state.", "r²SCAN can give a metal moments that are too large, or that the real one lacks, and can choose the wrong order."], "structure": {"origin_choice": 2, "cell": {"a": 3.823, "c": 8.977}, "sites": [["La", "2c", 0.25, 0.25, 0.3504], ["Fe", "2a", 0.75, 0.25, 0], ["Ge", "2c", 0.25, 0.25, 0.8365], ["N", "2c", 0.25, 0.25, 0.6223]], "relaxed_in": "r²SCAN", "starting_structure": "a guess, made by putting other elements into another crystal's structure, and relaxing or resizing it with learned potentials"}, "values": {"band_gap_eV": 0.0}, "ground_state": {"method": "r²SCAN", "program": "dft", "energy_above_hull_meV_per_atom": 0, "band_gap_eV": 0.0, "magnetic_order": "ferromagnetic"}, "notes_on_the_results": {"notes": ["Neither spin has a gap at the Fermi level in HSE06."]}, "run_times": {"this_property": ["HSE06 single point with band energies, 2 runs (8 atoms, 147 k-points, bands at 11 k-points, spin-polarised): 5.9 to 6.2 min each on 16 vCPUs (AMD EPYC).", "PBEsol+U single point, 2 runs (8 atoms, 16 k-points, spin-polarised): 6 to 7 s each on 4 vCPUs (AMD EPYC).", "PBEsol+U search for the lowest filling of the orbitals (8 atoms, 16 k-points, spin-polarised, light settings): 14 s on 4 vCPUs (AMD EPYC).", "Together these used 3.2 vCPU-hours."]}}